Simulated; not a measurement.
{"formula": "Tb3CuSnS7", "space_group": "P6_3", "property": "band gap", "method": {"name": "HSE06, without phonons or spin–orbit coupling, but for the values that name the coupling", "program": "our DFT code", "known_error": "In our tests on 80 compounds of Cu or Ag, HSE06 missed the measured gap by 0.35 eV on average, and was usually too narrow."}, "notes": ["HSE06's band edges were sought on its k-mesh, at points where the ground state's bands lie at or near their edges, and where its own levels pointed to a narrower gap. So a place that symmetry doesn't fix is usually taken from those bands, and is only rough.", "Real 4f levels can lie within the gap, and absorb light below it.", "Coordinates of k are in the reciprocal axes of the conventional cell.", "The remaining notes are on the crystal's structure and ground state.", "Tb is calculated as trivalent, with its 4f electrons held in the core, so their moment and levels are left out. Its PAW file is pslibrary's, regenerated with an added f projector that was set by agreement with VASP.", "The ground state's values with spin–orbit coupling are our DFT code's without it, plus the changes that VASP finds in r²SCAN, since our DFT code can't add it with our PAW files that hold 4f electrons in the core."], "structure": {"cell": {"a": 9.756, "c": 6.251}, "sites": [["Tb", "6c", 0.1522, 0.3601, 0], ["Cu", "2a", 0, 0, 0.1122], ["Sn", "2b", "1/3", "2/3", 0.4342], ["S", "2b", "1/3", "2/3", 0.815], ["S", "6c", 0.0829, 0.5615, 0.2555], ["S", "6c", 0.1152, 0.2604, 0.5802]], "relaxed_in": "r²SCAN", "starting_structure": "a calculated one from the Materials Project"}, "values": {"band_gap_eV": 2.56, "gap_type": "direct", "valence_top_at": "near k = (0, 0, 0.35)", "conduction_bottom_at": "near k = (0, 0, 0.35)", "least_direct_gap_eV": 2.56, "band_gap_with_spin_orbit_eV": 2.54, "least_direct_gap_with_spin_orbit_eV": 2.54}, "ground_state": {"method": "r²SCAN", "program": "our DFT code", "energy_above_hull_meV_per_atom": 1, "band_gap_eV": 1.86, "band_gap_with_spin_orbit_eV": 1.85, "magnetic_order_without_4f_moments": "none"}, "notes_on_the_results": {"notes": ["The gap with spin–orbit coupling is HSE06's, less the 0.02 eV that the coupling takes from the gap in VASP's r²SCAN on this structure. That is only an estimate. The least direct gap with it is estimated in the same way. The coupling can't be added in our DFT code, since our PAW files with 4f electrons in the core are only scalar-relativistic."]}, "run_times": {"this_property": ["Our DFT code, HSE06 single point with band energies (24 atoms, 36 k-points, bands at 3 k-points): 6.9 min on 16 vCPUs (AMD EPYC)."]}}